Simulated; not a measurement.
{"material": "Ti4P3", "space_group": "I-43d (220)", "method": "Plane-wave PAW DFT in our DFT code, on a perfect, fully ordered crystal, which may really be disordered, or stable only at another pressure or temperature. The main method, r²SCAN, relaxed it at 0 K within its space group, and searched its primitive cell for a lower electronic or magnetic state. Its Fermi surface is in r²SCAN, PBEsol, LAK (the meta-GGA of Lebeda, Aschebrock and Kümmel) and HSE06, all from that structure and any moments, with no further search. Spin–orbit coupling is left out unless it's named. The interpolated bands were cut into sheets at a row of energies, for a thermal mean at 295 K, and Chambers's formula was summed over the electrons' semiclassical orbits on them, without magnetic breakdown. Except in any section on phonons, the scattering isn't calculated. Every state is assumed to have either the same mean free path λ or the same relaxation time, whose size then cancels from the weak-field Hall coefficient. In r²SCAN, PBEsol, LAK and HSE06 the sheets are the program's coarser ones, since the run with the usual ones failed. The Hall tensors for assumed scattering in r²SCAN, PBEsol, LAK and HSE06, at 295 K, and any bands' parts of them, come instead from further runs, in which our own code summed the weak-field limit of Chambers's formula over the sheets' triangles, with no orbits. Those sheets were cut at the usual accuracy, though in PBEsol, LAK and HSE06 without the program's optional refinement.", "definitions": "The Hall tensor R is that of E = (R B) × J, and is negative for electrons. Its mean is a third of its trace. The Hall density is 1/|eR|, from that mean, and counts the carriers only for a single round pocket. ρλ is the resistivity times an equal path, and its mean is that of the mean conductivity. The Hall mobility is the size of the mean R over the mean resistivity, so in an anisotropic metal it mixes directions. It's left out where the anisotropy is extreme, or puts it above the mobility for every choice of axes. The ballistic conductance is per area of the named plane. x lies along a, y in the plane of a and b, and z at right angles to both.", "tests": "Our tests, as shares of a Hall tensor's largest component (or of 0.5e-10 m³/C, if that is more), for assumed scattering: in the main method, finer meshes and sheets moved about 4,000 metals' tensors at 0 K by a median 0.3%, about one in 100 by over 10%, and the worst by 56%. Our own sum over the triangles stands in for the orbits where the usual sheets failed, where ρλ differs over tenfold between directions, or where the tensors at 0 and 295 K lie very far apart. In PBEsol, VASP with BoltzTraP2 repeated 131 cells of up to 8 atoms within a median 2.5% for equal paths and 5% for equal times, though a tenth were over about 20% off, and the worst 73%. The finer settings moved the mean transverse magnetoresistance at 100 T nm by a median 0.3% of itself and up to 20%, where it's over 0.001%. HSE06's k-mesh is twice as coarse as the others', and neither it nor the phonons' meshes were tested.", "lab_check": "Our Hall coefficients missed their lab check, which was fixed beforehand for equal paths. In 15 nonmagnetic compounds at room temperature, two of them silicides and none an aluminide, the main method's differed from the measured ones by a median 59%, with one sign wrong, and 5 of 14 elements' signs were wrong too. For equal times the compounds' differed by 57%, with no sign wrong. With the phonons' own scattering they differed by 39%, with no sign wrong, in the 14 that gave a value. Most of the measurements are of films or were read off figures, and three doubtful ones were left out. Other studies of three of our worst misses, which we looked for only afterwards, differ from those used by up to tenfold and lie nearer to ours, so these figures may overstate our errors up to twofold.", "series": ["The P–Ti system: Hall coefficients"], "doubts": ["Some of these results are doubtful; see the notes after them."], "with_the_phonons'_scattering": "Its phonons weren't calculated, so its stability is unchecked too.", "Hall_coefficient_at_295_K_for_assumed_scattering_1e-10_m3_C": {"r²SCAN": {"equal_mean_free_paths": -3.49, "equal_relaxation_times": -2.14}, "PBEsol": {"equal_mean_free_paths": -3.4, "equal_relaxation_times": -2.04}, "LAK": {"equal_mean_free_paths": -3.43, "equal_relaxation_times": -2.04}, "HSE06": {"equal_mean_free_paths": -3.23, "equal_relaxation_times": -1.74}}, "its_mean_for_equal_paths": {"sign": "All 4 methods with a value have it negative, though they share that assumption.", "range_across_methods_1e-10_m3_C": 0.26, "as_percent_of_their_mean_size": 7.7}, "from_that_mean": {"r²SCAN": {"sign": "as of electrons", "Hall_density_1e22_per_cm3": 1.79, "Hall_density_per_atom": 0.26, "Hall_mobility_for_each_nm_of_path_cm2_V_s": 2.15}, "PBEsol": {"sign": "as of electrons", "Hall_density_1e22_per_cm3": 1.83, "Hall_density_per_atom": 0.267, "Hall_mobility_for_each_nm_of_path_cm2_V_s": 2.08}, "LAK": {"sign": "as of electrons", "Hall_density_1e22_per_cm3": 1.82, "Hall_density_per_atom": 0.265, "Hall_mobility_for_each_nm_of_path_cm2_V_s": 2.11}, "HSE06": {"sign": "as of electrons", "Hall_density_1e22_per_cm3": 1.93, "Hall_density_per_atom": 0.281, "Hall_mobility_for_each_nm_of_path_cm2_V_s": 1.96}}, "by_band_in_r²SCAN_for_equal_paths": {"about": "The bands near the Fermi level, upwards in energy, but for those with next to no part. Two that a screw axis sticks together on a face of the zone count as one.", "bands": [{"percent_of_the_conductivity": 37.1, "part_of_the_mean_Hall_coefficient_1e-10_m3_C": 0.474}, {"percent_of_the_conductivity": 41.1, "part_of_the_mean_Hall_coefficient_1e-10_m3_C": -0.129}, {"percent_of_the_conductivity": 19.0, "part_of_the_mean_Hall_coefficient_1e-10_m3_C": -2.86}, {"percent_of_the_conductivity": 2.7, "part_of_the_mean_Hall_coefficient_1e-10_m3_C": -0.914}, {"percent_of_the_conductivity": 0.1, "part_of_the_mean_Hall_coefficient_1e-10_m3_C": -0.062}]}, "magnetoresistance": {"about": "The rise of the resistivity in a field, in % and to no finer than 0.001, for equal paths. It depends only on the field times the path. A mean is over fields and currents along x, y and z. These values have no lab check.", "transverse_mean": {"r²SCAN": {"100 T nm": 1.8, "1000 T nm": 37.0}, "PBEsol": {"100 T nm": 1.8, "1000 T nm": 38.0}, "LAK": {"100 T nm": 1.7, "1000 T nm": 37.0}, "HSE06": {"100 T nm": 1.5, "1000 T nm": 34.0}}, "longitudinal_mean": {"r²SCAN": {"100 T nm": 1.0, "1000 T nm": 23.0}, "PBEsol": {"100 T nm": 1.1, "1000 T nm": 23.0}, "LAK": {"100 T nm": 1.1, "1000 T nm": 23.0}, "HSE06": {"100 T nm": 0.95, "1000 T nm": 23.0}}}, "Fermi_surface": {"r²SCAN": {"rho_lambda_1e-16_ohm_m2": 16.3, "mean_speed_1e5_m_s": 3.07, "ballistic_conductance_1e15_S_m2": {"(001)": 0.461, "(110)": 0.45, "(111)": 0.466}}, "PBEsol": {"rho_lambda_1e-16_ohm_m2": 16.3, "mean_speed_1e5_m_s": 2.93, "ballistic_conductance_1e15_S_m2": {"(001)": 0.459, "(110)": 0.448, "(111)": 0.465}}, "LAK": {"rho_lambda_1e-16_ohm_m2": 16.3, "mean_speed_1e5_m_s": 3.16, "ballistic_conductance_1e15_S_m2": {"(001)": 0.461, "(110)": 0.45, "(111)": 0.466}}, "HSE06": {"rho_lambda_1e-16_ohm_m2": 16.5, "mean_speed_1e5_m_s": 3.89, "ballistic_conductance_1e15_S_m2": {"(001)": 0.454, "(110)": 0.444, "(111)": 0.458}}}, "at_0_K": {"Hall_coefficient_1e-10_m3_C": {"r²SCAN": {"equal_mean_free_paths": -4.14, "equal_relaxation_times": -1.92}}, "largest_change_of_a_component_with_finer_meshes_and_sheets_in_r²SCAN": {"equal_mean_free_paths": {"1e-10_m3_C": 0.006, "percent_of_the_largest_component": 0.1}, "equal_relaxation_times": {"1e-10_m3_C": 0.002, "percent_of_the_largest_component": 0.1}}}, "copper_calculated_likewise": {"Hall_coefficient_at_295_K_1e-10_m3_C": {"with_the_phonons'_scattering": {"r²SCAN": -0.399, "PBEsol": -0.389, "RPBE": -0.477}, "equal_mean_free_paths": {"r²SCAN": -0.357, "PBEsol": -0.358, "LAK": -0.35, "HSE06": -0.375}, "equal_relaxation_times": {"r²SCAN": -0.452, "PBEsol": -0.453, "LAK": -0.444, "HSE06": -0.472}}, "transverse_magnetoresistance_at_100_T_nm_percent": {"r²SCAN": 0.027, "PBEsol": 0.027, "LAK": 0.027, "HSE06": 0.028}}, "structure_in_r²SCAN": {"conventional_cell": {"lengths_A": [7.4115, 7.4115, 7.4115], "angles_deg": [90.0, 90.0, 90.0]}, "primitive_vectors_A": [[-3.7057, 3.7057, 3.7057], [3.7057, -3.7057, 3.7057], [3.7057, 3.7057, -3.7057]], "fractional_sites": [["Ti", 0.1377, 0.1377, 0.1377], ["Ti", 0.5, 0.0, 0.3623], ["Ti", 0.0, 0.3623, 0.5], ["Ti", 0.3623, 0.5, 0.0], ["Ti", 0.6377, 0.6377, 0.6377], ["Ti", 0.5, 0.0, 0.8623], ["Ti", 0.8623, 0.5, 0.0], ["Ti", 0.0, 0.8623, 0.5], ["P", 0.25, 0.625, 0.375], ["P", 0.75, 0.875, 0.125], ["P", 0.375, 0.25, 0.625], ["P", 0.125, 0.75, 0.875], ["P", 0.625, 0.375, 0.25], ["P", 0.875, 0.125, 0.75]]}, "notes_on_the_results": {"doubts": ["In HSE06 the program warned of a possible lower state, with a gap or unpaired spins, though true metals can get that warning too. None was searched for."]}, "run_times": ["r²SCAN relaxation of the crystal, with a search for lower electronic states, in our DFT code (14 atoms): 96 s on 32 vCPUs (Intel Xeon).", "r²SCAN Fermi sheets at 295 K, with their orbits in a magnetic field, in our DFT code, in which at least one calculation stopped for want of memory: 40 s on 16 vCPUs (AMD EPYC).", "r²SCAN Fermi sheets at 295 K, with their orbits in a magnetic field, in our DFT code (14 atoms): 64 s on 16 vCPUs (AMD EPYC 9R45).", "r²SCAN Fermi sheets at 0 K, with their orbits in a magnetic field, in our DFT code, 2 runs (14 atoms): 24 to 70 s each on 16 vCPUs (AMD EPYC, Intel Xeon).", "PBEsol Fermi sheets at 295 K, with their orbits in a magnetic field, in our DFT code, in which at least one calculation stopped for want of memory: 140 s on 16 vCPUs (AMD EPYC).", "PBEsol Fermi sheets at 295 K, with their orbits in a magnetic field, in our DFT code (14 atoms): 127 s on 16 vCPUs (AMD EPYC 9755).", "LAK Fermi sheets at 295 K, with their orbits in a magnetic field, in our DFT code, in which at least one calculation stopped for want of memory: 75 s on 16 vCPUs (AMD EPYC 9755).", "LAK Fermi sheets at 295 K, with their orbits in a magnetic field, in our DFT code (14 atoms): 101 s on 16 vCPUs (Intel Xeon).", "HSE06 Fermi sheets at 295 K, with their orbits in a magnetic field, in our DFT code, in which at least one calculation stopped for want of memory: 259 s on 16 vCPUs (Intel Xeon).", "HSE06 Fermi sheets at 295 K, with their orbits in a magnetic field, in our DFT code (14 atoms): 53 s on 16 vCPUs (Intel Xeon).", "r²SCAN Fermi sheets at 295 K, for the sum over their triangles, in our DFT code (14 atoms): 275 s on 16 vCPUs (Intel Xeon).", "PBEsol Fermi sheets at 295 K, for the sum over their triangles, in our DFT code (14 atoms): 126 s on 16 vCPUs (Intel Xeon).", "LAK Fermi sheets at 295 K, for the sum over their triangles, in our DFT code (14 atoms): 216 s on 16 vCPUs (Intel Xeon).", "HSE06 Fermi sheets at 295 K, for the sum over their triangles, in our DFT code (14 atoms): 152 s on 16 vCPUs (Intel Xeon)."]}